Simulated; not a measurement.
{"formula": "Ni9ZnSn2", "space_group": "P4/mmm", "property": "relaxed structure and formation energy", "method": {"name": "r²SCAN", "program": "dft", "known_error": "On magnetic metals in our tests, it missed measured formation enthalpies by 0.08 eV per atom and volumes by 2% on average. Its competing phases and elements may have used any of our builds. Put on one zero, their energies agreed within 0.13 meV per atom in nine of ten, but about one magnetic run in fifty ended in another state."}, "notes": ["A learned potential took the relaxation's first steps, and DFT finished it. No distortion of lower symmetry was looked for, except any that an order of spins or orbitals brings, so the crystal may be unstable against one.", "The values with spin–orbit coupling rest on a further run, with no atom moved and the spins started along c. All the others leave it out.", "The hull is built from a list of measured and predicted phases of these elements, in the same method. Most of those were relaxed by a learned potential and then loosely by DFT, which in a few left the potential's cell as it was.", "In our tests the cohesive energies of 22 transition metals missed by 0.4 eV per atom on average, and a compound carries its elements' errors in proportion.", "The states at the Fermi level are averaged over about 0.1 eV.", "A label such as Ni1 counts that element's sites, in the structure's order.", "The formation energy is relative to ferromagnetic fcc Ni, hcp Zn and grey Sn.", "Our list of phases has no other structure of this formula, so none was compared.", "r²SCAN puts grey tin, the reference for Sn, about 0.1 eV per atom too far below white tin, the metal (against the real difference in Mehl et al., arXiv:2010.07168). So a metal's formation energy can be about 0.1 eV too high for each Sn atom, as our fit to measured intermetallics also finds, with a wide scatter. That changes its energy above the hull only where elemental Sn is a competing phase.", "r²SCAN can give a metal moments that are too large, or that the real one lacks, and can choose the wrong order."], "caution": "Some of these results are doubtful; see the notes after them.", "values": {"formation_energy_eV_per_atom": -0.114, "energy_above_hull_meV_per_atom": 18, "cohesive_energy_eV_per_atom": 4.27, "band_gap_eV": 0.0, "states_at_fermi_level_per_eV_per_atom": 0.63, "unenhanced_sommerfeld_coefficient_mJ_per_K2_per_mol_of_atoms": 1.47, "density_g_per_cm3": 9.54, "volume_Å3_per_atom": 12.05, "magnetic_order": "ferromagnetic", "kind_of_order_is_decided_in_this_method": false, "net_moment_μB_per_formula_unit": 2.06, "formation_energy_with_spin_orbit_eV_per_atom": -0.113, "band_gap_with_spin_orbit_eV": 0.0, "states_at_fermi_level_with_spin_orbit_per_eV_per_atom": 0.63, "dimensions_of_bonding": 3, "is_polar": false, "nearest_neighbours_Å": {"Ni–Ni": 2.48, "Ni–Zn": 2.48, "Ni–Sn": 2.59}, "neighbours": {"Ni1": "8 Ni at 2.48 Å and 4 Zn at 2.59 Å [cuboctahedron]", "Ni2": "8 Ni at 2.59 Å and 4 Sn at 2.62 Å [cuboctahedron]", "Ni3": "4 Sn at 2.59 Å and 8 Ni (4 at 2.59 and 4 at 2.63 Å) [cuboctahedron]", "Ni4": "8 Ni (2 at 2.48, 4 at 2.59 and 2 at 2.63 Å), 2 Zn at 2.48 Å and 2 Sn at 2.60 Å [cuboctahedron]", "Zn": "12 Ni (8 at 2.48 and 4 at 2.59 Å) [cuboctahedron]", "Sn": "12 Ni (4 at 2.59, 4 at 2.60 and 4 at 2.62 Å) [cuboctahedron]"}, "shortest_distances_of_other_pairs_Å": {"Zn–Sn": 3.52, "Zn–Zn": 3.66, "Sn–Sn": 3.66}, "lowest_mixture_of_other_formulas": [{"formula": "Ni3Sn2", "space_group": "Pnma", "share_of_atoms": 0.417, "formation_energy_eV_per_atom": -0.215, "structure_is_from": "the Materials Project"}, {"formula": "Ni", "share_of_atoms": 0.417}, {"formula": "NiZn", "space_group": "P4/mmm", "share_of_atoms": 0.167, "formation_energy_eV_per_atom": -0.254, "structure_is_from": "the Materials Project"}], "energy_above_that_mixture_meV_per_atom": 18}, "structure": {"cell": {"a": 3.662, "c": 10.787}, "sites": [["Ni", "1a", 0, 0, 0], ["Ni", "2e", 0, 0.5, 0.5], ["Ni", "2g", 0, 0, 0.3297], ["Ni", "4i", 0, 0.5, 0.1547], ["Zn", "1c", 0.5, 0.5, 0], ["Sn", "2h", 0.5, 0.5, 0.3261]], "relaxed_in": "r²SCAN", "before_relaxation": {"source": "a calculated one from the Alexandria database", "space_group": "P4/mmm", "cell": {"a": 3.706, "c": 10.918}, "sites": [["Ni", "1a", 0, 0, 0], ["Ni", "2e", 0, 0.5, 0.5], ["Ni", "2g", 0, 0, 0.3296], ["Ni", "4i", 0, 0.5, 0.1553], ["Zn", "1c", 0.5, 0.5, 0], ["Sn", "2h", 0.5, 0.5, 0.3263]]}}, "notes_on_the_results": {"notes": ["The relaxed crystal is itself among the listed phases, one from Alexandria.", "The magnetic order is undecided, since the lowest states are too close to rank with confidence."]}, "run_times": {"relaxation_and_ground_state": ["The learned potential PET-OMat, first guess at the structure, which DFT may not use (12 atoms): 11 s on 4 vCPUs (AMD EPYC).", "r²SCAN single point, 9 runs (12 atoms): from 8 s (72 k-points, spin-polarised) to 82 s (256 k-points, spin-polarised, light settings) on 4 vCPUs, summing to 5.2 min.", "r²SCAN single point, 7 runs (spin-polarised): from 9 s (24 atoms, 128 k-points, light settings) to 45 s (24 atoms, 392 k-points) on 16 vCPUs, summing to 3.3 min.", "r²SCAN relaxation (12 atoms, 256 k-points, spin-polarised, 5 steps): 15 s on 16 vCPUs (AMD EPYC).", "r²SCAN single point, 5 runs (24 atoms, 128 k-points, spin-polarised, light settings): 55 s to 5.2 min each on 16 vCPUs, summing to 16 min.", "r²SCAN single point with band energies (12 atoms, 784 k-points, bands at 156 k-points, spin-polarised): 23 s on 16 vCPUs (AMD EPYC).", "r²SCAN single point with density of states (12 atoms, 128 k-points, 1,024-point k-mesh for the density of states, spin-polarised): 15 s on 16 vCPUs (AMD EPYC).", "r²SCAN+SOC single point with density of states (12 atoms, 128 k-points, 1,024-point k-mesh for the density of states): 44 s on 16 vCPUs (AMD EPYC).", "Together these used 6.0 vCPU-hours."]}}